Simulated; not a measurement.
{"formula": "Ba5(PO4)3Cl", "space_group": "P6_3/m", "property": "elastic stiffness", "method": {"name": "r²SCAN, from the stresses under strains of about 1% with the atoms relaxed, at 0 K", "program": "dft", "known_error": "In our tests of r²SCAN on semiconductors and insulators without moments, the bulk modulus was typically 6% from the measured one (167 crystals), and the shear modulus 4%, mostly too high (57)."}, "notes": ["The constants are the independent ones, in Voigt's notation, with x along a and y in the plane of a and b.", "The first three moduli are a polycrystal's, as Hill's means of Reuss's and Voigt's bounds, and they give the sound speeds and the Debye temperature. The hydrostatic bulk modulus is a single crystal's, in the limit of zero pressure. The minimum conductivity is Cahill's estimate of what vibrations alone would carry in the same solid fully disordered, at high temperature, and isn't the crystal's.", "An elastically stable crystal can still have unstable vibrations.", "The remaining notes are on the crystal's structure and ground state.", "The gap in r²SCAN is typically 20 to 30% too narrow, by our tests."], "structure": {"cell": {"a": 10.303, "c": 7.664}, "sites": [["Ba", "4f", "1/3", "2/3", 0.0009], ["Ba", "6h", 0.0148, 0.2607, 0.25], ["P", "6h", 0.4073, 0.3709, 0.25], ["O", "6h", 0.1353, 0.6579, 0.25], ["O", "6h", 0.537, 0.1181, 0.25], ["O", "12i", 0.0868, 0.3567, 0.5863], ["Cl", "2b", 0, 0, 0]], "relaxed_in": "r²SCAN", "starting_structure": "a measured one from the Crystallography Open Database"}, "values": {"bulk_modulus_GPa": 66.8, "shear_modulus_GPa": 32.2, "young_modulus_GPa": 83.3, "poisson_ratio": 0.29, "elastically_stable": true, "elastic_constants_GPa": {"C11": 101, "C12": 40.7, "C13": 49.1, "C33": 127, "C44": 33.9}, "density_g_per_cm3": 4.75, "hydrostatic_bulk_modulus_GPa": 66.2, "bulk_modulus_bounds_GPa": [66.2, 67.5], "shear_modulus_bounds_GPa": [32.1, 32.3], "universal_anisotropy_index": 0.05, "bulk_over_shear_modulus": 2.07, "young_moduli_along_x_y_z_GPa": [76.6, 76.6, 92.7], "linear_compressibilities_along_x_y_z_per_TPa": [5.89, 5.89, 3.33], "longitudinal_sound_speed_km_per_s": 4.81, "transverse_sound_speed_km_per_s": 2.6, "mean_sound_speed_km_per_s": 2.91, "debye_temperature_K": 338, "minimum_lattice_thermal_conductivity_W_per_m_K": 0.85}, "measured": ["Measured: density 4.83 g/cm³ (alforsite, apatite type)."], "ground_state": {"method": "r²SCAN", "program": "dft", "energy_above_hull_meV_per_atom": 0, "magnetic_order": "none"}, "run_times": {"this_property": ["r²SCAN relaxation in a fixed cell for the elastic constants, 5 runs (42 atoms, 36 k-points): from 14 s (1 step) to 54 s (5 steps) on 16 vCPUs (AMD EPYC), summing to 3.0 min."]}}